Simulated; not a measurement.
{"formula": "HfIrCuSn", "space_group": "F-43m", "property": "effective masses", "method": {"name": "r²SCAN without spin–orbit coupling or phonons, as the bare bands' conductivity masses, averaged over each edge's carriers at 300 K", "program": "The DFT code and BoltzTraP2 26.3.1"}, "notes": ["The distance to the next band is the least at one k-point, among the states within 0.1 eV of the edge.", "Spin–orbit coupling on its heavy atoms can change the masses markedly.", "Coordinates of k are in the reciprocal axes of the conventional cell.", "The remaining notes are on the crystal's structure and ground state.", "In an intermetallic compound, boride, carbide or silicide of a transition metal, the gap in r²SCAN can be too wide as well as too narrow."], "caution": "Some of these results are doubtful; see the notes after them.", "structure": {"cell": {"a": 6.436}, "sites": [["Hf", "4a", 0, 0, 0], ["Ir", "4c", 0.25, 0.25, 0.25], ["Cu", "4d", 0.75, 0.75, 0.75], ["Sn", "4b", 0.5, 0.5, 0.5]], "relaxed_in": "r²SCAN", "starting_structure": "a calculated one from the Open Quantum Materials Database"}, "values": {"electron_mass_mₑ": 1.2, "electron_density_of_states_mass_mₑ": 3.5, "effective_density_of_conduction_states_at_300_K_per_cm3": 1.6e+20, "conduction_bottom_at": "X", "distance_to_the_next_conduction_band_eV": 1.23, "hole_mass_mₑ": 0.43, "hole_density_of_states_mass_mₑ": 2.9, "effective_density_of_valence_states_at_300_K_per_cm3": 1.3e+20, "valence_top_at": "near k = (0.38, 0.38, 0)", "distance_to_the_next_valence_band_eV": 0.61}, "ground_state": {"method": "r²SCAN", "program": "dft", "energy_above_hull_meV_per_atom": 103, "magnetic_order": "none"}, "notes_on_the_results": {"notes": ["The gap of these bands, 0.23 eV, is well under HSE06's with spin–orbit coupling, 0.69, so their edges may be other states than the real ones, or have other shapes."], "on_the_method": {"known_error": "These bands' gap is far from HSE06's, which our tests don't cover, and a light band's mass can then be off by a factor of two or more."}}, "run_times": {"this_property": ["r²SCAN single point with band energies, 7 runs (4 atoms, 7×7×7 k-mesh): from 6 s (bands at 1 k-point) to 18 s (bands at 320 k-points) on 4 vCPUs (AMD EPYC), summing to 92 s.", "BoltzTraP2, band interpolation and Boltzmann transport (4 atoms, 3 bands, 684 irreducible k-points): 36 s on 4 vCPUs (AMD EPYC).", "Together these used 8.5 vCPU-minutes."]}}